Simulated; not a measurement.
{"formula": "Ba4PtTi2O10", "space_group": "Cmce", "property": "point defect", "of": {"defect": "Ba vacancy", "site": ["Ba", "8f", 0, 0.2346, 0.1049]}, "method": {"name": "HSE06 supercell at one k-point, with the atoms held where r²SCAN left them after a search in PBEsol, and corrected for its size", "program": "VASP 6.6.1, with our DFT code for the band gap and the permittivities, and pydefect 0.10.1 for the correction", "known_error": "This sort of defect wasn't checked systematically, but donors' levels deeper than 0.1 eV were 0.3 eV from measured ones on average, and anion vacancies' 0.5 eV; it binds localised holes less deeply than our study in r²SCAN, by up to 2 eV in the widest gaps."}, "notes": ["In such a compound of Pt and Ti, HSE06's gap may be too wide as well as too narrow, and the levels' depths err with it.", "The remaining notes are on the crystal's structure and ground state.", "In our tests on compounds of Rh, Ir, Pd, Pt or Au with oxygen or a halogen, the gap in r²SCAN was typically 30 to 50% narrower than HSE06's, which may itself be too wide.", "With spin–orbit coupling a gap in r²SCAN is usually too narrow, so it needn't be nearer the real one than the gap without."], "caution": "Some of these results are doubtful; see the notes after them.", "values": {"host_band_gap_eV": 3.71, "stable_charges": [0, -1, -2], "further_charges_may_be_stable": true, "transition_levels": [{"charges": "0/-1", "above_valence_band_eV": null, "below_conduction_band_eV": null}, {"charges": "-1/-2", "above_valence_band_eV": 0.73, "below_conduction_band_eV": 2.98}]}, "structure": {"cell": {"a": 5.786, "b": 13.403, "c": 13.134}, "sites": [["Ba", "8f", 0, 0.0306, 0.3593], ["Ba", "8f", 0, 0.2346, 0.1049], ["Pt", "4a", 0, 0, 0], ["Ti", "8f", 0, 0.1368, 0.8444], ["O", "8e", 0.25, 0.3767, 0.25], ["O", "8f", 0, 0.0352, 0.151], ["O", "8f", 0, 0.2302, 0.351], ["O", "16g", 0.2251, 0.1095, 0.9615]], "relaxed_in": "r²SCAN", "starting_structure": "a calculated one from the Materials Project"}, "ground_state": {"method": "r²SCAN", "program": "our DFT code", "energy_above_hull_meV_per_atom": 0, "magnetic_order": "none"}, "notes_on_the_results": {"notes": ["Charges from +2 to −2 were calculated, in a supercell of 102 atoms whose images lie 11.0 Å apart. There, at one mean-value k-point, away from Γ, VASP relaxed 43 defect structures with PBEsol, and then, with r²SCAN, the best at each charge that the defect held. A relaxation stops, often at its first step in the second functional, once it is predicted to gain under 4 meV more in the first or 8 meV in the second, and that gain is counted. One that runs out of steps may have up to 50 meV left. The size correction (after Kumagai and Oba) uses a static permittivity of 17 to 35 by axis. Of two sites it is on the one that is lowest at a charge of −2, by 0.51 eV in PBEsol. Its other charges were started only there, and on another site its levels may differ.", "VASP then ran HSE06 on two of the defect's structures and on the perfect cell, with the atoms held. Those are the states that were stable in r²SCAN or might become so, and the hybrid hasn't tested any other charge. The valence-band top is the perfect cell's highest level, moved by r²SCAN's step from its k-point to the true top, and the gap of 3.7 eV is HSE06's by our DFT code. These values leave out spin–orbit coupling, which narrows the ground state's gap by 0.11 eV.", "As the Fermi level rises through the gap, the defect's charge goes from 0 to −1, then −2. (0/−1) isn't settled: at a charge of 0, a further hole may well be held like the one before it, but this method can't show by how much. (−1/−2) lies 0.73 eV above the valence-band top and 2.98 eV below the conduction-band bottom. It isn't known whether the defect can turn positive.", "Counting from the valence-band top, the study from r²SCAN's energies, in the same gap, has (0/−1) not settled; (−1/−2) at 0.92 eV. That study's energy at a charge of −1 isn't plain r²SCAN's, whose self-interaction tends to spread a carrier. The trapped hole's energy is taken from its orbital, as calculated in the same structure without that carrier.", "At a charge of −2, its 10 nearest O (at first 2.74 to 3.23 Å away) move by up to 0.3 Å outwards. At a charge of −1, with one unpaired electron and 71% of the atoms' spin on one Pt and one O, its 10 nearest O (at first 2.74 to 3.23 Å away) move by 0.1 to 0.3 Å outwards.", "With self-interaction taken out, the study in r²SCAN traps a hole 0.92 eV from the valence-band top, at a charge of −1. Methods can differ by half an eV or more on such a carrier, even on one structure.", "At a charge of +2 at least one starting structure didn't settle, or rearranged the whole cell, and is left out. At a charge of 0 or above, the vacancy's holes can bond the anions around it in many ways. So further starting structures brought those anions together, or moved one towards the empty site. The most promising new structures, if any, were also relaxed in r²SCAN, and count where it finds them clearly lower. A still lower one isn't ruled out.", "The study in r²SCAN has these doubts, which the hybrid hasn't tested. With the Fermi level at the conduction-band bottom, Pt on Ba's site and a distant vacancy of Pt together cost 3.1 eV less, so there this vacancy may turn into such a pair.", "The remaining notes are on the crystal's structure and ground state.", "The ground state's band edges weren't searched for again with spin–orbit coupling, so its gap with that may be too wide."]}, "run_times": {"this_property": ["Our DFT code, HSE06 single point with band energies (34 atoms, 24 k-points, bands at 1 k-point): 3.3 min on 32 vCPUs (AMD EPYC).", "Our DFT code, r²SCAN single point with band energies (34 atoms, 75 k-points, bands at 4 k-points): 15 s on 16 vCPUs (AMD EPYC).", "Our DFT code, r²SCAN DFPT Γ-point phonons, permittivity and Born charges with their ground state (34 atoms, 30 k-points, further k-points of its own for the field's response): 3.3 min on 16 vCPUs (AMD EPYC).", "pydefect, finite-size charge corrections, 38 runs: 2 to 5 s each on 4 vCPUs, summing to 1.8 min.", "Its runs, timed or not, include those on the perfect crystal, and the semilocal search for the defect's structures."]}}